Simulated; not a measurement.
{"formula": "CsUMoO6", "space_group": "Imma", "property": "refractive index and optical absorption", "method": {"name": "r²SCAN+U by independent particles, moved to HSE06's gap, without excitons, local fields, phonons or spin–orbit coupling", "program": "dft", "known_error": "We have no test on magnets, and in our tests on 54 other crystals with direct gaps over 1.2 eV, it missed the refractive index measured below the gap by 3% on average."}, "notes": ["Spin–orbit coupling, which is left out, may change the gap and this spectrum.", "The onsets share the error of HSE06's gap. In our one test on a magnet of a 4d or 5d metal HSE06's gap was about 2 eV wider than the measured one, and in 44 magnetic insulators of 3d metals it missed by 0.7 eV on average.", "Coordinates of k are in the reciprocal axes of the conventional cell.", "The remaining notes are on the crystal's structure and ground state.", "The ground state's two gaps alone don't show whether spin–orbit coupling has inverted the bands.", "The gap in r²SCAN+U may be too narrow, but a U on Mo or W can also open a gap in a crystal that is really a metal.", "r²SCAN+U can choose the wrong magnetic order, or give one to a crystal that really has none.", "A U can give moments to a compound with one d electron that really has none, as it does the metal SrVO₃, and VO₂, whose ions really pair."], "caution": "Some of these results are doubtful; see the notes after them.", "values": {"refractive_index_at_long_wavelengths": 2.41, "electronic_permittivity": 5.79, "refractive_index_at_589_nm": 2.66, "refractive_index_at_589_nm_by_polarisation": {"along a": 2.73, "along b": 2.38, "along c": 2.84}, "birefringence_at_long_wavelengths": 0.163, "birefringence_at_589_nm": 0.467, "abbe_number": null, "onset_of_direct_absorption_at_1_per_μm_eV": 1.06, "onset_above_band_gap_eV": 0.81, "onset_of_direct_absorption_at_10_per_μm_eV": 2.22, "direct_absorption_at_589_nm_per_μm": 7.4, "efficiency_of_an_ideal_solar_cell_0.5_μm_thick_by_direct_absorption_percent": 1.9}, "structure": {"cell": {"a": 7.314, "b": 7.871, "c": 10.759}, "sites": [["Cs", "4e", 0, 0.25, 0.6202], ["U", "4a", 0, 0, 0], ["Mo", "4c", 0.25, 0.25, 0.25], ["O", "4e", 0, 0.25, 0.2998], ["O", "4e", 0, 0.25, 0.9256], ["O", "16j", 0.1982, 0.0705, 0.126]], "relaxed_in": "r²SCAN+U (U = 1 eV on uranium and 2.7 eV on Mo)", "starting_structure": "a calculated one from the Alexandria database"}, "ground_state": {"method": "r²SCAN+U", "program": "dft", "energy_above_hull_meV_per_atom": 77, "magnetic_order": "ferromagnetic", "kind_of_order_is_decided_in_this_method": false}, "notes_on_the_results": {"notes": ["Every transition is moved up by 0.28 eV, which makes the least direct gap 0.44 eV, as in HSE06. The band gap in HSE06 is 0.26 eV, and without phonons nothing is absorbed between the two.", "The transition across r²SCAN+U's least direct gap, at the zone-boundary point k = (0, 0, 1), is forbidden or nearly so: its Kane energy 2|p|²/m is under 0.01 eV. The first transition at that point whose mean Kane energy is 1 eV or more lies 2.00 eV higher.", "Direct absorption that is under 1 per μm, but can still matter in a thick piece, begins at the least direct gap of 0.44 eV.", "Some polarisation reaches 1 per μm at 1.03 eV, and at 1.78 eV all of them do, a spread of 0.75 eV. By axis, it is first reached at 1.03 eV along a, 1.31 eV along b and 1.78 eV along c.", "Up to 7 eV, the mean ε₂, smoothed by 0.1 eV, has peaks of 0.86 at 1.4 eV, 2.1 at 2.3 eV and 5.5 at 3.6 eV.", "Light of 589 nm lies above the direct gap, so the index there is the real part of a complex one, which we haven't tested and which can change fast with the wavelength. The mean index doesn't rise from 656 nm to 486, where it is 2.59 and 2.49, so it has no Abbe number.", "Sunlight (AM1.5G) offers 69.0 mA/cm² above the band gap of 0.26 eV, of which a film 500 nm thick on a mirror, with no reflection at its front, absorbs 46.1 by direct transitions. With only the radiative loss of a perfect absorber with that gap, a film's efficiency would be 1.9%. That is as uncertain as the absorption near the edge.", "The shift exceeds the gap that it corrects, so the strength of the absorption near the edge is uncertain. Where that absorption is strong, the index is uncertain too, even at long wavelengths. In a magnet one shift for all transitions is crude, and those within an ion's own shell, which colour many such crystals, are missing. With uranium, spin–orbit coupling could lower the edge by anything from almost nothing to about 1.2 eV, and no value from this spectrum is corrected for that. If p, d or f levels of uranium form a band edge, spin–orbit coupling mixes them, which can brighten a weak or forbidden transition, though not one that parity forbids, and can shrink the spread between polarisations. r²SCAN+U misplaces the f levels of uranium, so the transitions from or to them are unreliable.", "HSE06 can hold up moments and open a false gap in a compound of a 4d or 5d metal that is really a metal, as many ruthenates and molybdates are.", "The remaining notes are on the crystal's structure and ground state.", "The magnetic order is undecided, since the lowest states are too close to rank with confidence.", "The gap depends on the order: in r²SCAN+U and on the same k-points, another state, with opposed spins and no net moment, has a gap of 0.31 eV."]}, "run_times": {"this_property": ["HSE06 single point with band energies, 3 runs (18 atoms, 3×3×3 k-mesh, spin-polarised): from 5.2 min to 5.3 min (both of those: bands at 6 k-points) on 16 vCPUs (Intel Xeon), summing to 16 min.", "PBEsol+U single point, 2 runs (18 atoms, 2×2×2 k-mesh, spin-polarised): 22 to 42 s each on 4 vCPUs (Intel Xeon).", "PBEsol+U search for the lowest filling of the orbitals (18 atoms, 2×2×2 k-mesh, spin-polarised, light settings): 3.4 min on 4 vCPUs (Intel Xeon).", "r²SCAN+U single point with independent-particle optics, 2 runs (18 atoms, 320 k-points, spin-polarised): 2.3 min (1 k-point for the optics, 56 empty bands) and 24 min (97 empty bands, k·p interpolation between the k-points) on 16 vCPUs (Intel Xeon).", "Together these used 12 vCPU-hours."]}}